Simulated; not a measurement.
{"formula": "La2Rh3IrAs4", "space_group": "P-4m2", "property": "magnetic moments under pressure", "method": {"name": "r²SCAN, from cells of slightly less and more volume with the shape and atoms relaxed, at 0 K", "program": "dft", "known_error": "In our tests of r²SCAN on three strongly magnetic metals, the net moment's fall with pressure was within 12% of the measured one in two of them, but three times too small in YFe₂, and in 29 crystals whose d ln m/d ln V was 1 or more, another meta-GGA found no magnetic order in half, and typically differed by a factor of two in the rest."}, "notes": ["The values leave out spin–orbit coupling."], "caution": "Some of these results are doubtful; see the notes after them.", "structure": {"cell": {"a": 4.33, "c": 9.918}, "sites": [["La", "2g", 0, 0.5, 0.2554], ["Rh", "1a", 0, 0, 0], ["Rh", "2g", 0, 0.5, 0.6163], ["Ir", "1b", 0.5, 0.5, 0], ["As", "1c", 0.5, 0.5, 0.5], ["As", "1d", 0, 0, 0.5], ["As", "2g", 0, 0.5, 0.8646]], "relaxed_in": "r²SCAN", "starting_structure": "a calculated one from the Alexandria database"}, "values": {"log_moment_slope_with_log_volume": 9.6, "hydrostatic_bulk_modulus_GPa": 143}, "ground_state": {"method": "r²SCAN", "program": "dft", "energy_above_hull_meV_per_atom": 18, "magnetic_order": "ferromagnetic", "kind_of_order_is_decided_in_this_method": false}, "notes_on_the_results": {"notes": ["With 2% less and more volume (steps of 0.02 in ln V), and the shape and atoms relaxed, in the same magnetic order, the pressure changes by +2.96 and −2.74 GPa, which is a bulk modulus of 143 GPa. Each 1% of volume changes a by 0.42% and c by 0.16%.", "The integral of the spin density's size, which is 0.06 μB per atom, changes by −22.37% when squeezed and by +16.02% when stretched, so d ln m/d ln V is 9.60. The net moment changes by −0.121 and +0.087 μB per formula unit.", "Its elastic constants didn't settle whether the structure is mechanically stable, and these results are for it with its symmetry kept.", "The remaining notes are on the crystal's structure and ground state.", "The magnetic order is undecided, since the lowest states are too close to rank with confidence. DFT often gives a metal weak moments that the real one lacks, so this one's may not be real."]}, "run_times": {"this_property": ["r²SCAN relaxation in a fixed cell, 7 runs (10 atoms, 486 k-points, spin-polarised): from 35 s (2 steps) to 56 s (4 steps) on 16 vCPUs (AMD EPYC), summing to 5.1 min."]}}